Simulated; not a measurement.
{"series": "The ions of ZrCl₄₋ₙ(OH)ₙ, in the gas", "what_changes": "the number of Cl ligands that OH replaces, n", "about": "These values are gathered from the members' own records, and the series may have further members that aren't given here. A pair of members is compared in the methods that have both. The methods disagree on it if two put it in opposite orders, each by more than any stated margin, and it's otherwise too close to tell if one is within that margin. Signs are counted likewise. A percentage is null where the mean size is within the margin. Agreement between methods doesn't show that they're right.", "quantities": [{"quantity": "the vertical ionisation energy, in eV", "methods_and_checks": ["Single points in PySCF, in a triple-zeta basis with diffuse functions (quadruple zeta for CCSD(T)), on ωB97X-D3(BJ) structures, with a shared spin–orbit shift and, unless the value is vertical, zero-point energy. A member may never have been made. The check that follows covers only the members that are marked as within it. On 24 measured vertical ionisation energies of transition metals' compounds (d⁰ and d¹⁰ halides and oxides, metallocenes and two carbonyls), ωB97M-V is off by a mean of 0.22 eV (2.3%), which passes the limit of 5% that was set beforehand, as do its trends."], "members": [{"member": "ZrCl4", "note": "It's within the check.", "ωB97M-V": 11.99, "PBE0-D3(BJ)": 11.48, "r²SCAN-D4": 11.17, "B2GP-PLYP-D3(BJ)": 11.8, "CCSD(T)": 12.01}, {"member": "ZrCl2(OH)2", "ωB97M-V": 11.33, "PBE0-D3(BJ)": 10.92, "r²SCAN-D4": 10.64, "B2GP-PLYP-D3(BJ)": 11.2, "CCSD(T)": 11.38}, {"member": "ZrCl(OH)3", "ωB97M-V": 11.08, "PBE0-D3(BJ)": 10.72, "r²SCAN-D4": 10.36, "B2GP-PLYP-D3(BJ)": 11.04, "CCSD(T)": 11.11}, {"member": "Zr(OH)4", "ωB97M-V": 11.06, "PBE0-D3(BJ)": 10.51, "r²SCAN-D4": 10.05, "B2GP-PLYP-D3(BJ)": 11.06, "CCSD(T)": 11.18}], "agreement": {"margin": 0.05, "all methods": {"on_each_member's_sign": {"agree": 4, "disagree": 0}, "on_each_pair's_order": {"agree": 5, "disagree": 1}}, "PBE0-D3(BJ) against ωB97M-V": {"on_each_member's_sign": {"agree": 4, "disagree": 0}, "on_each_pair's_order": {"agree": 5, "disagree": 0, "too_close_to_tell": 1}, "mean_difference": -0.458, "mean_absolute_difference_as_percent_of_the_mean_size": 4.0, "mean_absolute_difference_in_changes_between_members_as_percent_of_their_mean_size": 22.0}, "r²SCAN-D4 against ωB97M-V": {"on_each_member's_sign": {"agree": 4, "disagree": 0}, "on_each_pair's_order": {"agree": 5, "disagree": 0, "too_close_to_tell": 1}, "mean_difference": -0.81, "mean_absolute_difference_as_percent_of_the_mean_size": 7.1, "mean_absolute_difference_in_changes_between_members_as_percent_of_their_mean_size": 34.9}, "B2GP-PLYP-D3(BJ) against ωB97M-V": {"on_each_member's_sign": {"agree": 4, "disagree": 0}, "on_each_pair's_order": {"agree": 5, "disagree": 0, "too_close_to_tell": 1}, "mean_difference": -0.09, "mean_absolute_difference_as_percent_of_the_mean_size": 0.8, "mean_absolute_difference_in_changes_between_members_as_percent_of_their_mean_size": 21.7}, "CCSD(T) against ωB97M-V": {"on_each_member's_sign": {"agree": 4, "disagree": 0}, "on_each_pair's_order": {"agree": 5, "disagree": 0, "too_close_to_tell": 1}, "mean_difference": 0.055, "mean_absolute_difference_as_percent_of_the_mean_size": 0.5, "mean_absolute_difference_in_changes_between_members_as_percent_of_their_mean_size": 10.5}}}, {"quantity": "the adiabatic ionisation energy, in eV", "methods_and_checks": ["Single points in PySCF, in a triple-zeta basis with diffuse functions (quadruple zeta for CCSD(T)), on ωB97X-D3(BJ) structures, with a shared spin–orbit shift and, unless the value is vertical, zero-point energy. A member may never have been made. Each ion has the lowest form that any start reached. Other isomers weren't searched for, and may lie lower. The check that follows covers only the members that are marked as within it. On 23 measured adiabatic ionisation energies of transition metals' compounds (small oxides, carbonyls, Cp compounds and three monofluorides), ωB97M-V is off by a mean of 0.22 eV (2.9%), which passes the limit of 5% that was set beforehand, as do its trends."], "members": [{"member": "ZrCl4", "ωB97M-V": 11.3, "PBE0-D3(BJ)": 11.11, "r²SCAN-D4": 11.08, "B2GP-PLYP-D3(BJ)": 11.29, "CCSD(T)": 11.4}, {"member": "ZrCl2(OH)2", "ωB97M-V": 10.52, "PBE0-D3(BJ)": 10.35, "r²SCAN-D4": 10.32, "B2GP-PLYP-D3(BJ)": 10.53, "CCSD(T)": 10.65}, {"member": "ZrCl(OH)3", "note": "ZrCl(OH)3⁺ keeps 1 imaginary mode, of up to 138i cm⁻¹, which pushing the atoms that way didn't remove.", "ωB97M-V": 10.45, "PBE0-D3(BJ)": 10.27, "r²SCAN-D4": 10.18, "B2GP-PLYP-D3(BJ)": 10.48, "CCSD(T)": 10.59}, {"member": "Zr(OH)4", "ωB97M-V": 10.33, "PBE0-D3(BJ)": 10.09, "r²SCAN-D4": 9.94, "B2GP-PLYP-D3(BJ)": 10.4, "CCSD(T)": 10.51}], "agreement": {"margin": 0.05, "all methods": {"on_each_member's_sign": {"agree": 4, "disagree": 0}, "on_each_pair's_order": {"agree": 5, "disagree": 0, "too_close_to_tell": 1}}, "PBE0-D3(BJ) against ωB97M-V": {"on_each_member's_sign": {"agree": 4, "disagree": 0}, "on_each_pair's_order": {"agree": 6, "disagree": 0}, "mean_difference": -0.195, "mean_absolute_difference_as_percent_of_the_mean_size": 1.8, "mean_absolute_difference_in_changes_between_members_as_percent_of_their_mean_size": 7.4}, "r²SCAN-D4 against ωB97M-V": {"on_each_member's_sign": {"agree": 4, "disagree": 0}, "on_each_pair's_order": {"agree": 6, "disagree": 0}, "mean_difference": -0.27, "mean_absolute_difference_as_percent_of_the_mean_size": 2.5, "mean_absolute_difference_in_changes_between_members_as_percent_of_their_mean_size": 20.8}, "B2GP-PLYP-D3(BJ) against ωB97M-V": {"on_each_member's_sign": {"agree": 4, "disagree": 0}, "on_each_pair's_order": {"agree": 5, "disagree": 0, "too_close_to_tell": 1}, "mean_difference": 0.025, "mean_absolute_difference_as_percent_of_the_mean_size": 0.3, "mean_absolute_difference_in_changes_between_members_as_percent_of_their_mean_size": 8.7}, "CCSD(T) against ωB97M-V": {"on_each_member's_sign": {"agree": 4, "disagree": 0}, "on_each_pair's_order": {"agree": 6, "disagree": 0}, "mean_difference": 0.138, "mean_absolute_difference_as_percent_of_the_mean_size": 1.3, "mean_absolute_difference_in_changes_between_members_as_percent_of_their_mean_size": 8.4}}}, {"quantity": "the adiabatic electron affinity, in eV", "methods_and_checks": ["Single points in PySCF, in a triple-zeta basis with diffuse functions (quadruple zeta for CCSD(T)), on ωB97X-D3(BJ) structures, with a shared spin–orbit shift and, unless the value is vertical, zero-point energy. A member may never have been made. Each ion has the lowest form that any start reached. Other isomers weren't searched for, and may lie lower. The check that follows covers only the members that are marked as within it. On 36 measured adiabatic electron affinities of transition metals' compounds (mostly oxides and carbonyls, with only two halides), ωB97M-V is off by a mean of 0.20 eV (9.8%), which passes the limit of 12% that was set beforehand, as do its trends."], "members": [{"member": "ZrCl4", "ωB97M-V": 1.69, "PBE0-D3(BJ)": 1.58, "r²SCAN-D4": 1.51, "B2GP-PLYP-D3(BJ)": 1.53, "CCSD(T)": 1.57}, {"member": "ZrCl2(OH)2", "ωB97M-V": 0.52, "PBE0-D3(BJ)": 0.49, "r²SCAN-D4": 0.51, "B2GP-PLYP-D3(BJ)": 0.43, "CCSD(T)": 0.47}, {"member": "ZrCl(OH)3", "note": "In ωB97M-V the anion lies above the neutral and a free electron, so it's at best metastable.", "ωB97M-V": -0.03, "PBE0-D3(BJ)": -0.01, "r²SCAN-D4": 0.07, "B2GP-PLYP-D3(BJ)": -0.07, "CCSD(T)": -0.02}, {"member": "Zr(OH)4", "note": "The lowest form found of Zr(OH)4⁻ doesn't hold its electron in ωB97M-V."}], "agreement": {"margin": 0.05, "all methods": {"on_each_member's_sign": {"agree": 2, "disagree": 1}, "on_each_pair's_order": {"agree": 3, "disagree": 0}}, "PBE0-D3(BJ) against ωB97M-V": {"on_each_member's_sign": {"agree": 2, "disagree": 0, "too_close_to_tell": 1}, "on_each_pair's_order": {"agree": 3, "disagree": 0}, "mean_difference": -0.04, "mean_absolute_difference_as_percent_of_the_mean_size": 7.1, "mean_absolute_difference_in_changes_between_members_as_percent_of_their_mean_size": 7.6}, "r²SCAN-D4 against ωB97M-V": {"on_each_member's_sign": {"agree": 2, "disagree": 0, "too_close_to_tell": 1}, "on_each_pair's_order": {"agree": 3, "disagree": 0}, "mean_difference": -0.03, "mean_absolute_difference_as_percent_of_the_mean_size": 12.9, "mean_absolute_difference_in_changes_between_members_as_percent_of_their_mean_size": 16.3}, "B2GP-PLYP-D3(BJ) against ωB97M-V": {"on_each_member's_sign": {"agree": 2, "disagree": 0, "too_close_to_tell": 1}, "on_each_pair's_order": {"agree": 3, "disagree": 0}, "mean_difference": -0.0967, "mean_absolute_difference_as_percent_of_the_mean_size": 12.9, "mean_absolute_difference_in_changes_between_members_as_percent_of_their_mean_size": 7.0}, "CCSD(T) against ωB97M-V": {"on_each_member's_sign": {"agree": 2, "disagree": 0, "too_close_to_tell": 1}, "on_each_pair's_order": {"agree": 3, "disagree": 0}, "mean_difference": -0.0533, "mean_absolute_difference_as_percent_of_the_mean_size": 8.0, "mean_absolute_difference_in_changes_between_members_as_percent_of_their_mean_size": 7.6}}}, {"quantity": "the peak of the total cross section for ionisation by electrons, in Å²", "methods_and_checks": ["The binary-encounter-Bethe (BEB) model, on PySCF's Hartree–Fock orbitals with its threshold moved to DFT's ionisation energy, or on G₀W₀'s levels from ωB97X-D3(BJ). Both have core potentials beyond Ne. On 1 measured peak cross section of a transition metal's compound, BEB on Hartree–Fock's levels is off by 0.30 Å² (2.0%), but that is too few to judge."], "members": [{"member": "ZrCl4", "BEB on Hartree–Fock's levels": 15.4, "BEB on G₀W₀'s levels": 17.3}, {"member": "ZrCl2(OH)2", "BEB on Hartree–Fock's levels": 13.1, "BEB on G₀W₀'s levels": 15.1}, {"member": "ZrCl(OH)3", "BEB on Hartree–Fock's levels": 12.2, "BEB on G₀W₀'s levels": 14.1}, {"member": "Zr(OH)4", "BEB on Hartree–Fock's levels": 11.4, "BEB on G₀W₀'s levels": 13.1}], "agreement": {"BEB on G₀W₀'s levels against BEB on Hartree–Fock's levels": {"on_each_member's_sign": {"agree": 4, "disagree": 0}, "on_each_pair's_order": {"agree": 6, "disagree": 0}, "mean_difference": 1.88, "mean_absolute_difference_as_percent_of_the_mean_size": 14.4, "mean_absolute_difference_in_changes_between_members_as_percent_of_their_mean_size": 7.0}}}, {"quantity": "the mean static electronic polarisability, in Å³", "methods_and_checks": ["ωB97M-V without its VV10 term, in PySCF, with all electrons in x2c-TZVPPall and diffuse functions. The polarisability is the electronic part alone, from the dipole in small static fields. The check that follows covers only the members that are marked as within it. On 16 measured polarisabilities (of hydrides, halides, three metallocenes and OsO4), ωB97M-V is off by a mean of 0.31 Å³ (3.6%), which passes the limit of 6% that was set beforehand, as do its trends."], "members": [{"member": "ZrCl4", "ωB97M-V": 14.3}, {"member": "ZrCl2(OH)2", "ωB97M-V": 11.3}, {"member": "ZrCl(OH)3", "ωB97M-V": 9.87}, {"member": "Zr(OH)4", "ωB97M-V": 8.4}]}]}